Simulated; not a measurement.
{"formula": "CsNaPbS2", "space_group": "C2/m", "property": "effective masses", "method": {"name": "r²SCAN+rVV10 without spin–orbit coupling or phonons, as the bare bands' conductivity masses, averaged over each edge's carriers at 300 K", "program": "The DFT code and BoltzTraP2 26.3.1"}, "notes": ["A carrier's mass is the harmonic mean over directions.", "The distance to the next band is the least at one k-point, among the states within 0.1 eV of the edge.", "Spin–orbit coupling on its heavy atoms can change the masses markedly.", "Coordinates of k are in the reciprocal axes of the conventional cell.", "The remaining notes are on the crystal's structure and ground state.", "The gap in r²SCAN+rVV10 is typically 20 to 30% too narrow, by our tests.", "With spin–orbit coupling a gap in r²SCAN+rVV10 is usually too narrow, so it needn't be nearer the real one than the gap without."], "caution": "Some of these results are doubtful; see the notes after them.", "values": {"electron_mass_mₑ": 0.92, "electron_masses_by_direction_mₑ": {"along b": 0.46, "at 8° from c": 1.3, "at 8° from the normal to the bc plane": 3.3}, "electron_density_of_states_mass_mₑ": 1.4, "effective_density_of_conduction_states_at_300_K_per_cm3": 4.2e+19, "conduction_bottom_at": "zone-boundary point k = (1, 0, 0)", "distance_to_the_next_conduction_band_eV": 0.59, "hole_mass_mₑ": 3.9, "hole_masses_by_direction_mₑ": {"along b": 2.0, "at 9° from the normal to the bc plane": 4.6, "at 9° from c": 19}, "hole_density_of_states_mass_mₑ": 8.4, "effective_density_of_valence_states_at_300_K_per_cm3": 6.1e+20, "valence_top_at": "near k = (0.95, 0.31, −0.48)", "distance_to_the_next_valence_band_eV": 0.0}, "structure": {"cell": {"a": 14.846, "b": 4.681, "c": 9.624, "beta": 94.09}, "sites": [["Cs", "4i", 0.1657, 0, 0.1751], ["Na", "4i", 0.1903, 0, 0.5632], ["Pb", "4i", 0.4487, 0, 0.2863], ["S", "4i", 0.1414, 0, 0.8222], ["S", "4i", 0.3727, 0, 0.5303]], "relaxed_in": "r²SCAN+rVV10", "starting_structure": "a calculated one from the Alexandria database"}, "ground_state": {"method": "r²SCAN+rVV10", "program": "dft", "energy_above_hull_meV_per_atom": 46, "magnetic_order": "none"}, "notes_on_the_results": {"on_the_method": {"known_error": "We have no test on bands as narrow as its holes', whose masses depend strongly on the functional, and whose real carriers often hop as small polarons."}}, "run_times": {"this_property": ["r²SCAN+rVV10 single point with band energies, 6 runs (10 atoms, 30 k-points): from 3 s (bands at 50 k-points) to 18 s (bands at 281 k-points) on 16 vCPUs, summing to 58 s.", "r²SCAN+rVV10 single point with band energies (10 atoms, 30 k-points, bands at 1 k-point): 6 s on 4 vCPUs (AMD EPYC).", "BoltzTraP2, band interpolation and Boltzmann transport (10 atoms, 4 bands, 634 irreducible k-points): 20 s on 4 vCPUs (Intel Xeon).", "Together these used 17 vCPU-minutes."]}}